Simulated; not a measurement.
{"formula": "CsCrUO6", "space_group": "P2_1/c", "property": "effective masses", "method": {"name": "r²SCAN+U without spin–orbit coupling or phonons, as the bare bands' conductivity masses, averaged over each edge's carriers at 300 K", "program": "The DFT code and BoltzTraP2 26.3.1"}, "notes": ["A carrier's mass is the harmonic mean over directions.", "The distance to the next band is the least at one k-point, among the states within 0.1 eV of the edge.", "The moments are held in their order, which a real crystal may have lost at 300 K. Another order, even of nearly the same energy, can halve or double a heavy mass.", "Values are capped at 50 mₑ. A heavier mass is only rough, and the interpolation's noise can make it far too light.", "These masses can depend strongly on the U, and with the same U two codes differed by a quarter in one of our tests. Real carriers in such a crystal may hop as small polarons, which are left out.", "In reality an actinide's 5f bands are much changed by spin–orbit coupling and by correlation, which are left out, so the figures for any edge that is made of them are only a rough guide.", "Coordinates of k are in the reciprocal axes of the conventional cell.", "The remaining notes are on the crystal's structure and ground state.", "In our tests on oxides, the gap in r²SCAN with a U missed measured ones by 0.5 eV on average, and was about as often too wide as too narrow.", "With spin–orbit coupling a gap in r²SCAN+U is usually too narrow, so it needn't be nearer the real one than the gap without.", "r²SCAN+U can choose the wrong magnetic order, or give one to a crystal that really has none."], "caution": "Some of these results are doubtful; see the notes after them.", "structure": {"cell": {"a": 7.405, "b": 8.36, "c": 10.562, "beta": 106.36}, "sites": [["Cs", "4e", 0.0398, 0.2357, 0.3672], ["Cr", "4e", 0.3941, 0.6431, 0.9431], ["U", "4e", 0.4883, 0.0177, 0.1777], ["O", "4e", 0.1758, 0.6329, 0.9277], ["O", "4e", 0.2376, 0.0555, 0.1206], ["O", "4e", 0.2623, 0.0213, 0.7602], ["O", "4e", 0.4293, 0.7105, 0.7878], ["O", "4e", 0.4651, 0.0594, 0.3956], ["O", "4e", 0.4749, 0.6592, 0.5068]], "relaxed_in": "r²SCAN+U (U = 1 eV on Cr and 1 eV on uranium)", "starting_structure": "a measured one from the Crystallography Open Database"}, "values": {"electron_mass_mₑ": "over 50", "electron_masses_by_direction_mₑ": {"along b": 20, "at 9° from c": "over 50", "at 9° from the normal to the bc plane": "over 50"}, "electron_density_of_states_mass_mₑ": 17, "effective_density_of_conduction_states_at_300_K_per_cm3": 1.8e+21, "conduction_bottom_at": "zone-boundary point k = (0.5, 0.5, −0.5)", "distance_to_the_next_conduction_band_of_its_spin_eV": 0.03, "hole_mass_mₑ": 33, "hole_masses_by_direction_mₑ": {"along b": 13, "along c": "over 50", "normal to the bc plane": "over 50"}, "hole_density_of_states_mass_mₑ": 15, "effective_density_of_valence_states_at_300_K_per_cm3": 1.5e+21, "valence_top_at": "zone-boundary point k = (0, 0, 0.5)", "distance_to_the_next_valence_band_of_its_spin_eV": 0.22}, "ground_state": {"method": "r²SCAN+U", "program": "dft", "energy_above_hull_meV_per_atom": 0, "magnetic_order": "antiferromagnetic"}, "notes_on_the_results": {"notes": ["Electrons, whose edge lies at the zone-boundary point k = (0.5, 0.5, −0.5): 20.5 mₑ along b, 290 at 9° from c and 740 at 9° from the normal to the bc plane, with a harmonic mean of 56. Their density-of-states mass, with all bands and valleys, is 17.4 mₑ. At the edge's own wavevector, the next band of its spin lies 0.13 eV higher. Among the states within 0.1 eV of the edge, that vertical distance falls to about 0.03 eV.", "Holes, whose edge lies at the zone-boundary point k = (0, 0, 0.5): 12.9 mₑ along b, 70 along c and 6000 normal to the bc plane, with a harmonic mean of 32.6. Their density-of-states mass, with all bands and valleys, is 15.1 mₑ. At the edge's own wavevector, the next band of its spin lies 0.29 eV lower. Among the states within 0.1 eV of the edge, that vertical distance falls to about 0.22 eV.", "HSE06 puts the valence top at zone-boundary point k = (0.5, 0.5, −0.5), so the holes' masses may differ from these.", "The gap of these bands, 1.91 eV, is well under HSE06's, 3.50, but HSE06 can overstate the gaps of such compounds, so either may be the nearer.", "The remaining notes are on the crystal's structure and ground state.", "The ground state's band edges weren't searched for again with spin–orbit coupling, so its gap with that may be too wide."], "on_the_method": {"known_error": "We have no test on magnets or on bands as narrow as its electrons' and holes', whose masses depend strongly on the functional and the U, and whose real carriers often hop as small polarons."}}, "run_times": {"this_property": ["r²SCAN+U single point with band energies, 6 runs (36 atoms, 60 k-points, spin-polarised): from 2.5 min (bands at 46 k-points) to 5.9 min (bands at 278 k-points) on 16 vCPUs (AMD EPYC), summing to 25 min.", "BoltzTraP2, band interpolation and Boltzmann transport (36 atoms, 28 bands, 284 irreducible k-points): 7 s on 4 vCPUs (AMD EPYC).", "Together these used 6.8 vCPU-hours."]}}